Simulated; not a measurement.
{"formula": "Tb3Zn11", "space_group": "Immm", "property": "electric field gradients and quadrupole couplings", "method": {"name": "r²SCAN", "program": "our DFT code", "known_error": "In our tests on 74 crystals, 83 quadrupole couplings of various elements lay typically 10% from the measured ones, and within 25% four times in five, though small ones can be far off."}, "notes": ["The gradients are for atoms at rest. Vzz is the tensor's principal value of largest size. A coupling is the size of eQVzz/h, for the isotope's tabulated quadrupole moment Q (Stone, IAEA, INDC(NDS)-0833, 2021). A site's number counts its element's sites in the structure's order.", "In our tests on five metals of lanthanides with 4f in the core, each relaxed in both codes, our DFT code's and VASP's gradients at atoms other than the lanthanide and Pt differed by up to a quarter, and small ones and their asymmetries by more.", "Any hyperfine field from the 4f moments of Tb is left out.", "The remaining notes are on the crystal's structure and ground state.", "Tb is calculated as trivalent, with its 4f electrons held in the core, so their moment and levels are left out. Its PAW file is pslibrary's, regenerated with an added f projector that was set by agreement with VASP."], "caution": "Some of these results are doubtful; see the notes after them.", "values": {"sites": {"Tb1": {"Vzz_1e21_V_per_m2": null}, "Tb2": {"Vzz_1e21_V_per_m2": null}, "Zn1": {"Vzz_1e21_V_per_m2": 2.25, "asymmetry": 1.0, "isotope": "67Zn", "quadrupole_coupling_size_MHz": 6.63, "highest_NQR_line_MHz": 1.75}, "Zn2": {"Vzz_1e21_V_per_m2": -2.43, "asymmetry": 0.06, "Vzz_axis": "along c", "isotope": "67Zn", "quadrupole_coupling_size_MHz": 7.17, "highest_NQR_line_MHz": 2.15}, "Zn3": {"Vzz_1e21_V_per_m2": 2.31, "asymmetry": 0.65, "Vzz_axis": "towards a neighbouring Zn", "isotope": "67Zn", "quadrupole_coupling_size_MHz": 6.81, "highest_NQR_line_MHz": 1.91}, "Zn4": {"Vzz_1e21_V_per_m2": 3.15, "asymmetry": 0.28, "Vzz_axis": "towards a neighbouring Zn", "isotope": "67Zn", "quadrupole_coupling_size_MHz": 9.29, "highest_NQR_line_MHz": 2.74}}}, "structure": {"cell": {"a": 4.347, "b": 8.73, "c": 12.862}, "sites": [["Tb", "2a", 0, 0, 0], ["Tb", "4i", 0, 0, 0.2933], ["Zn", "2d", 0.5, 0, 0.5], ["Zn", "4h", 0, 0.1814, 0.5], ["Zn", "8l", 0, 0.2827, 0.1397], ["Zn", "8l", 0, 0.3597, 0.3436]], "relaxed_in": "r²SCAN", "starting_structure": "a calculated one from the Materials Project"}, "ground_state": {"method": "r²SCAN", "program": "our DFT code", "energy_above_hull_meV_per_atom": 0, "magnetic_order_without_4f_moments": "none"}, "notes_on_the_results": {"notes": ["In 10²¹ V/m², Vzz comes out as −17.3 (asymmetry 0.34) at Tb1 and +6.37 (asymmetry 0.05) at Tb2. That isn't given as a value, since the 4f electrons are frozen as a round shell, which leaves out their own gradient.", "Where the asymmetry is near 1, Vzz's sign and axis say little."]}, "run_times": {"this_property": ["Our DFT code, r²SCAN single point with electric field gradients, 2 runs (14 atoms): 16 s (400 k-points) and 21 s (768 k-points) on 16 vCPUs (AMD EPYC)."]}}